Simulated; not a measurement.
{"title": "Selective deposition: binding and first reactions of Cu(hfac)₂ [bis(hexafluoroacetylacetonato)copper] on bare Cu(111)", "notation": "A star marks what is bound to the surface. hfac is hexafluoroacetylacetonato.", "series": [{"series": "Selective deposition: Cu(hfac)₂ [bis(hexafluoroacetylacetonato)copper] on each surface", "what_changes": "the surface"}, {"series": "Selective deposition: each precursor on bare Cu(111)", "what_changes": "the precursor"}], "method": {"slab": "The slab was cut from the bulk crystal, with 4 atomic layers. The lowest 2 are held at the bulk's places. Its pattern was then repeated in a wider cell. For this record DFT relaxed all but the 54 held atoms of the slab's 108 (Cu₁₀₈), in a periodic cell of 13.08 by 13.08 Å at 120° (1.48 nm²) that is 30 Å high.", "dft": "Plane-wave PAW DFT, with a cutoff of 570 eV (around which the plane waves fade out), a 3×3 mesh of k-points shifted from Γ by 0.5 and 0.5 of a step, Gaussian smearing of 0.2 eV and a dipole correction. Each gas is one molecule in a box, at the same cutoff. Structures were converged on r²SCAN+rVV10's own forces, to 0.03 eV/Å unless a doubt says otherwise, by our optimiser, in which a learned potential only chooses the next point. Each energy is then a single point with a search for lower electronic states, magnetic ones included. The values in optB88-vdW, rev-vdW-DF2 and RPBE are such single points on r²SCAN+rVV10's structures, and not those methods' own minima or saddles. RPBE has no dispersion term, so can put a state that dispersion binds, as it does a large adsorbed molecule, far too high.", "search_for_poses": "Poses of the whole molecule were proposed by the learned potential PET-MAD-S 1.6.0 and another learned potential, from 240 starts and by brief heating. DFT relaxed 6 of the lowest. The bound state is the lowest that stayed whole, of those and of the reactions' own starts, and a lower one may exist.", "search_for_reactions": "The sorts of reaction were chosen by rule, from the molecule's groups and the face's sites. Each was searched with the potential PET-MAD (PET-MAD-S 1.6, learned from r²SCAN without spin), with D3(BJ) added, from many docked starts at a few sites of each kind and from the lowest poses, by climbing from half-made bonds and by driving them. DFT followed the likeliest paths of the likeliest sorts, going by their tops and by how firmly their products are held. A product is its own path's, and a lower one may lie at another site. A saddle has a negative curvature in DFT, and was followed down on both sides. No barrier was searched for between the gas, the bound state and a path's own start. A lower path, or another reaction altogether, may exist.", "warnings": "The optimiser's points go through the program's interface for dynamics, which can warn of a trajectory's energy whenever the search jumps to an unrelated structure. A real change of electronic state at a given structure shows against its single point, and is then listed as a doubt.", "states": "All of these are r²SCAN+rVV10's, unless a key names another method. An atom's number is its place in the cell, and a bonded neighbour is any atom within about 1.3 times the sum of the covalent radii, which at a saddle can be a mere contact. Energies count from the surface before the step, with any arriving gas far away. An imaginary wavenumber is from DFT's curvature along a direction that the optimiser's model gave, so its size is a lower limit. Atoms' moments are Hirshfeld's. Where a molecule has no bound empty level, its LUMO is a state of its box. A d band's centre is taken from 10 eV below the Fermi level to 5 eV above. The dipole is the whole cell's, and is positive where its positive end is on top. Lists of vibrations hold the other atoms still, and so can give a smaller imaginary one. Positions are those of the molecule and the atoms that hold it, with the vacuum along +z."}, "known_errors": ["This method's transition states missed our check against measurements: r²SCAN+rVV10 put 18 of 19, mostly of small molecules on silicon and metals, lower against the gas than experiments do, and was off by 0.38 eV on average (76% of their mean size, or 3.7 decades in a rate at 250 °C), and rev-vdW-DF2 by 0.30 eV (59%). A second check judged r²SCAN+rVV10's mean errors by pass marks that we fixed beforehand. Its measurements are mostly of small molecules, and its desorptions mostly of weakly bound ones, near 200 K. The 55 free-energy barriers to desorption from metals were 22% off, mostly too high, which passes, but is no better than guessing one value for all (rev-vdW-DF2 was 30% off, mostly too low, and misses). Without Au and Ag r²SCAN+rVV10's error is 32%, which would miss. The 31 on bare oxides and graphite were 18% off, which passes (rev-vdW-DF2 was 29% off, and misses). The 20 prefactors of desorption were 1.5 decades off, mostly too high, which only just passes, but is no better than guessing one value for all. The 16 free-energy barriers to a first reaction on metals were 26% off, mostly too low, which misses (rev-vdW-DF2 was 26% off, mostly too low, and misses). The 14 free-energy barriers to a layer's decomposition on metals were 51% off, mostly too high, which misses, and is no better than guessing one value for all (rev-vdW-DF2 was 50% off, and misses). The worst was four times too high, in a perfect layer that left its fragments no free site, and 3 more layers gave no value. The 10 chances that a precursor reacts at a collision were 4.2 decades off, too high in 8, which misses, and is no better than guessing one value for all (rev-vdW-DF2 was 4.0 decades off, too high in 8, and misses). About half of those references are our estimates from the dose that saturates a face, whereas the calculation is for its best site. The 12 chances that H₂ or CH₄ reacts at a collision with a metal were 1.6 decades off, too high in 12, which passes (rev-vdW-DF2 was 1.0 decades off, too high in 10, and passes). The 43 full layers' densities were 27% off, which misses. On metals the outcome was right for 42 of 43 molecules that react on heating, and 18 of 27 that leave whole, which misses. Another 5 of its slowest cases hadn't ended. No rate was checked for a precursor of Mo, Ru or Hf, on a native oxide, or for any precursor on a layer.", "In r²SCAN+rVV10, 39 bound states moved by 0.02 eV on average (1% of the binding), and by 0.2 eV at most. The tops of 34 fastest reactions moved by 0.11 eV (11% of the barrier): four were lower by 0.1 to 0.5 eV, and three were higher, the worst by 0.8 and 1.2 eV. Once a slower reaction's top fell by 0.5 eV, which made it the fastest. Both searches share their potentials and their rules for sites, so they can miss the same path.", "Outside the rates, energies are electronic ones, extrapolated to no smearing, with no zero-point, thermal or entropy terms and no spin–orbit coupling. They hold for this slab and coverage, and the slab's size wasn't varied for this case.", "The face is one ideal slab, without steps, defects or impurities other than any that its description names, and it carries one such molecule in each cell.", "These are calculated steps on ideal slabs, and no forecast of whether or where a film grows, even where the methods agree. A rule that we built on such steps called 22 of 50 published cases of selective deposition rightly (44%), where always saying “no selectivity” gets 25."], "doubts": ["Some of these results are doubtful; see the notes after them."], "binding": {"value": {"quantity": "adsorption energy, which is negative where it binds. With its sign turned it's the barrier to desorption, if none lies in the way of adsorption", "eV": {"r²SCAN+rVV10": -1.92, "optB88-vdW": -1.8, "rev-vdW-DF2": -1.36, "RPBE": 1.27}, "agreement": "The slab's 3 methods with dispersion agree on the sign, and span 0.56 eV, or 29% of r²SCAN+rVV10's value. RPBE, without dispersion, has the opposite sign to r²SCAN+rVV10."}, "relaxed_poses_above_the_lowest_in_r²SCAN+rVV10_eV": "0.00, 0.05, 0.22, 0.22, 0.23, 0.24. These are the relaxations' own energies, before any search for a lower magnetic state.", "held_by": "4 bonds between its Cu and the face's Cu and 2 bonds between its O and the face's Cu", "shortest_distances_Å": {"its Cu to the face's Cu": 2.39, "its O to the face's Cu": 2.12}, "its_most_stretched_bond": "Cu–O, by 26%", "states": {"the surface alone": {"bonded_neighbours_Å": {"Cu82": "9 Cu at 2.50 to 2.52", "Cu83": "9 Cu at 2.50 to 2.52"}, "bader_charges_e": {"Cu82": -0.03, "Cu83": -0.03}, "work_function_eV": 4.94, "d_band_centres_from_the_fermi_level_eV": {"Cu82": -2.64, "Cu83": -2.64}, "dipole_e_Å": 0.01}, "the free molecule": {"bonded_neighbours_Å": {"Cu109": "O122 1.91, O129 1.91, O115 1.91, O136 1.91"}, "bader_charges_e": {"Cu109": 1.24}, "moments_muB": {"molecule": 1.0, "Cu109": 0.63}, "homo_lumo_gap_eV": {"r²SCAN+rVV10": 1.88}}, "the bound molecule": {"bonded_neighbours_Å": {"Cu82": "10 Cu at 2.39 to 2.64", "Cu83": "10 Cu at 2.39 to 2.64", "Cu109": "O115 1.97, O136 1.97, Cu82 2.39, Cu83 2.39, Cu94 2.76, Cu84 2.80"}, "bader_charges_e": {"Cu82": -0.02, "Cu83": -0.02, "Cu109": 0.71, "sum over the atoms from the gas": -0.99}, "work_function_eV": 5.19, "dipole_e_Å": -0.2}}, "vibrations": {"method": "r²SCAN+rVV10, harmonic, with imaginary wavenumbers written as negative", "moving_atoms": "C10H2CuF12O4", "zero_point_energy_less_the_reactants_eV": -0.1, "wavenumbers_per_cm": [3197, 3196, 1617, 1611, 1546, 1545, 1482, 1466, 1308, 1306, 1241, 1238, 1179, 1166, 1161, 1161, 1157, 1153, 1134, 1122, 1117, 1116, 1086, 1083, 943, 942, 814, 812, 807, 807, 763, 762, 737, 736, 715, 715, 662, 661, 581, 579, 570, 569, 518, 518, 502, 502, 477, 473, 436, 434, 367, 365, 336, 334, 291, 291, 256, 250, 245, 243, 230, 224, 195, 162, 159, 155, 112, 109, 103, 100, 81, 77, 74, 53, 51, 49, 47, 39, 35, 33, 30, 29, 25, 23, 21, 12, 2]}, "positions_Å": "Cu82 -1.45 5.10 12.07; Cu83 -1.47 2.45 12.07; Cu84 0.69 3.76 12.28; Cu94 -3.59 3.79 12.29; Cu109 -1.47 3.78 14.06; F110 -2.27 -0.06 17.09; C111 -2.47 -0.05 15.76; F112 -3.51 -0.87 15.50; F113 -1.39 -0.56 15.17; C114 -2.74 1.39 15.28; O115 -1.71 2.01 14.91; C116 -4.06 1.85 15.38; C117 -4.47 3.13 15.03; C118 -5.87 3.55 15.53; F119 -5.87 3.72 16.86; F120 -6.27 4.70 14.97; F121 -6.80 2.62 15.25; O122 -3.84 4.00 14.38; H123 -4.78 1.19 15.84; F124 3.26 2.89 14.95; C125 2.87 4.04 15.51; F126 3.79 4.98 15.20; F127 2.89 3.88 16.84; C128 1.46 4.44 15.04; O129 0.82 3.56 14.40; C130 1.04 5.73 15.39; C131 -0.29 6.17 15.29; C132 -0.56 7.61 15.77; F133 0.48 8.44 15.51; F134 -0.76 7.63 17.10; F135 -1.64 8.12 15.18; O136 -1.30 5.54 14.92; H137 1.76 6.39 15.84"}, "reactions": [{"sort": "scission of its Cu–hfac bond", "equation": "Cu(hfac)₂ → Cu(hfac)* + hfac*", "reacting_bonds": {"where_the_path's_search_began": "with the molecule's Cu brought to a Cu atom bonded to nine Cu, and its O to a Cu atom bonded to nine Cu", "bonds_to_break": ["Cu109–O129", "Cu109–O136"], "pairs_that_the_search_drew_together": ["Cu109–Cu82", "O129–Cu84"]}, "outcome": "Two saddles were found on the path. The product has a lower form, which a learned potential found and DFT relaxed, and the way to it wasn't calculated. The reaction energy is that form's.", "values": [{"quantity": "barrier, from the bound molecule to the highest saddle", "eV": {"r²SCAN+rVV10": 0.06, "optB88-vdW": 0.05, "rev-vdW-DF2": 0.03, "RPBE": -0.03}, "agreement": "The slab's 3 methods with dispersion span 0.03 eV, about a value near zero."}, {"quantity": "energy of the highest saddle, from the reactants apart", "eV": {"r²SCAN+rVV10": -1.86, "optB88-vdW": -1.75, "rev-vdW-DF2": -1.33, "RPBE": 1.24}, "agreement": "The slab's 3 methods with dispersion agree on the sign, and span 0.53 eV, or 28% of r²SCAN+rVV10's value. RPBE, without dispersion, has the opposite sign to r²SCAN+rVV10."}, {"quantity": "largest rise to a saddle on the path itself, between the two states that give it in r²SCAN+rVV10", "definition": "The energy of saddle 2 less that of intermediate 2. It's the path's largest rise from a minimum to a later saddle.", "eV": {"r²SCAN+rVV10": 0.15, "optB88-vdW": 0.16, "rev-vdW-DF2": 0.16, "RPBE": 0.1}, "agreement": "The slab's 3 methods with dispersion span 0.01 eV, or 7% of r²SCAN+rVV10's value."}, {"quantity": "reaction energy with all the products on the surface, from the reactants apart", "eV": {"r²SCAN+rVV10": -2.2, "optB88-vdW": -2.03, "rev-vdW-DF2": -1.67, "RPBE": 0.56}, "agreement": "The slab's 3 methods with dispersion agree on the sign, and span 0.53 eV, or 24% of r²SCAN+rVV10's value. RPBE, without dispersion, has the opposite sign to r²SCAN+rVV10."}], "notes": ["Where two minima follow each other on the path, the saddle between them wasn't located. They can differ in conformation or in bonding."], "states": [{"state": "the path's start", "is": "a minimum", "energy_eV": -1.91, "lengths_Å": {"Cu109–O129": 2.22, "Cu109–O136": 1.98, "Cu109–Cu82": 2.71, "O129–Cu84": 2.08}, "bonded_neighbours_Å": {"Cu82": "O136 2.13, 10 Cu at 2.52 to 2.71", "Cu84": "O129 2.08, 9 Cu at 2.53 to 2.59", "Cu109": "O115 1.93, O136 1.98, O122 2.06, O129 2.22, Cu83 2.52, Cu82 2.71", "O129": "C128 1.27, Cu84 2.08, Cu109 2.22", "O136": "C131 1.28, Cu109 1.98, Cu82 2.13"}, "bader_charges_e": {"Cu82": 0.15, "Cu84": 0.18, "Cu109": 0.87, "O129": -1.19, "O136": -1.2, "sum over the atoms from the gas": -0.95}, "work_function_eV": 5.05, "dipole_e_Å": -0.08, "other_bonds_since_the_reactants": "Cu82–O136 and Cu83–Cu109 formed"}, {"state": "saddle 1", "is": "a saddle", "energy_eV": -1.86, "lengths_Å": {"Cu109–O129": 1.99, "Cu109–O136": 2.48, "Cu109–Cu82": 2.55, "O129–Cu84": 2.12}, "imaginary_wavenumber_per_cm": 22, "bonded_neighbours_Å": {"Cu82": "10 Cu at 2.50 to 2.59", "Cu84": "O129 2.12, 9 Cu at 2.53 to 2.57", "Cu109": "O122 1.96, O129 1.99, O115 2.05, Cu83 2.44, Cu82 2.55", "O129": "C128 1.28, Cu109 1.99, Cu84 2.12", "O136": "C131 1.26"}, "bader_charges_e": {"Cu82": 0.11, "Cu84": 0.18, "Cu109": 0.8, "O129": -1.2, "O136": -1.2, "sum over the atoms from the gas": -0.94}, "work_function_eV": 5.04, "dipole_e_Å": -0.07, "other_bonds_since_the_reactants": "Cu83–Cu109 formed"}, {"state": "intermediate 1", "is": "a minimum", "energy_eV": -1.98, "lengths_Å": {"Cu109–O129": 2.06, "Cu109–O136": 3.21, "Cu109–Cu82": 2.41, "O129–Cu84": 2.13}, "other_bonds_since_the_reactants": "Cu83–Cu109, Cu94–Cu109, Cu100–O136 and Cu104–O136 formed"}, {"state": "intermediate 2", "is": "a minimum", "energy_eV": -2.08, "lengths_Å": {"Cu109–O129": 2.16, "Cu109–O136": 3.28, "Cu109–Cu82": 2.39, "O129–Cu84": 2.14}, "bonded_neighbours_Å": {"Cu82": "10 Cu at 2.39 to 2.62", "Cu84": "O129 2.14, 9 Cu at 2.53 to 2.59", "Cu109": "O115 2.00, O122 2.00, O129 2.16, Cu83 2.37, Cu82 2.39, Cu94 2.51", "O129": "C128 1.27, Cu84 2.14, Cu109 2.16", "O136": "C131 1.27, Cu100 2.09, Cu104 2.11"}, "bader_charges_e": {"Cu82": 0.05, "Cu84": 0.19, "Cu109": 0.65, "O129": -1.21, "O136": -1.22, "sum over the atoms from the gas": -1.05}, "work_function_eV": 5.11, "dipole_e_Å": -0.13, "other_bonds_since_the_reactants": "Cu83–Cu109, Cu94–Cu109, Cu100–O136 and Cu104–O136 formed"}, {"state": "saddle 2", "is": "a saddle", "energy_eV": -1.93, "lengths_Å": {"Cu109–O129": 2.68, "Cu109–O136": 3.54, "Cu109–Cu82": 2.44, "O129–Cu84": 2.03}, "imaginary_wavenumber_per_cm": 22, "bonded_neighbours_Å": {"Cu82": "10 Cu at 2.44 to 2.64", "Cu84": "O129 2.03, 9 Cu at 2.52 to 2.58", "Cu109": "O115 1.99, O122 2.00, Cu83 2.35, Cu94 2.41, Cu82 2.44", "O129": "C128 1.25, Cu84 2.03", "O136": "C131 1.28, Cu104 2.10, Cu100 2.11"}, "bader_charges_e": {"Cu82": 0.05, "Cu84": 0.21, "Cu109": 0.56, "O129": -1.21, "O136": -1.22, "sum over the atoms from the gas": -1.15}, "work_function_eV": 5.14, "dipole_e_Å": -0.15, "other_bonds_since_the_reactants": "Cu83–Cu109, Cu94–Cu109, Cu100–O136 and Cu104–O136 formed"}, {"state": "the path's end", "is": "a minimum", "energy_eV": -2.06, "lengths_Å": {"Cu109–O129": 3.95, "Cu109–O136": 4.75, "Cu109–Cu82": 3.49, "O129–Cu84": 1.98}, "bonded_neighbours_Å": {"Cu82": "9 Cu at 2.45 to 2.66", "Cu84": "O129 1.98, 9 Cu at 2.51 to 2.58", "Cu109": "O122 1.99, O115 1.99, Cu98 2.37, Cu94 2.40, Cu83 2.42", "O129": "C128 1.25, Cu84 1.98", "O136": "C131 1.29, Cu104 2.12, Cu100 2.13"}, "bader_charges_e": {"Cu82": 0.14, "Cu84": 0.21, "Cu109": 0.5, "O129": -1.21, "O136": -1.22, "sum over the atoms from the gas": -1.19}, "work_function_eV": 5.1, "dipole_e_Å": -0.12, "other_bonds_since_the_reactants": "Cu83–Cu109, Cu94–Cu109, Cu98–Cu109, Cu100–O136 and Cu104–O136 formed"}, {"state": "the settled product", "bonded_neighbours_Å": {"Cu82": "O129 2.17, 9 Cu at 2.46 to 2.63", "Cu84": "O129 2.20, 9 Cu at 2.49 to 2.59", "Cu109": "O115 1.92, O122 2.10, Cu98 2.36, Cu83 2.38, Cu103 2.45", "O129": "C128 1.29, Cu82 2.17, Cu104 2.19, Cu84 2.20", "O136": "C131 1.24, Cu100 1.98"}, "bader_charges_e": {"Cu82": 0.15, "Cu84": 0.15, "Cu109": 0.47, "O129": -1.23, "O136": -1.21}, "work_function_eV": 5.04, "dipole_e_Å": -0.07}], "vibrations_at_its_top": {"method": "r²SCAN+rVV10, harmonic, with imaginary wavenumbers written as negative", "moving_atoms": "C10H2CuF12O4", "zero_point_energy_less_the_reactants_eV": -0.1, "wavenumbers_per_cm": [3208, 3202, 1622, 1578, 1545, 1531, 1478, 1423, 1315, 1305, 1243, 1241, 1184, 1170, 1166, 1162, 1152, 1147, 1135, 1122, 1119, 1114, 1090, 1084, 946, 941, 837, 817, 810, 808, 767, 759, 739, 737, 716, 709, 668, 655, 585, 579, 575, 568, 520, 519, 503, 502, 492, 465, 454, 431, 384, 356, 345, 335, 303, 295, 267, 258, 249, 246, 234, 225, 201, 186, 156, 133, 123, 110, 103, 100, 88, 84, 81, 67, 51, 46, 43, 39, 37, 34, 28, 24, 23, 15, 14, -16, -28]}, "positions_Å": {"saddle 1": "Cu82 -1.45 5.05 12.17; Cu83 -1.47 2.46 12.06; Cu84 0.72 3.76 12.23; Cu109 -1.58 3.56 14.24; F110 -2.38 -0.47 17.09; C111 -2.50 -0.37 15.75; F112 -3.58 -1.10 15.39; F113 -1.42 -0.93 15.20; C114 -2.64 1.11 15.34; O115 -1.57 1.69 15.06; C116 -3.94 1.66 15.40; C117 -4.21 3.00 15.17; C118 -5.62 3.49 15.57; F119 -5.68 3.66 16.90; F120 -5.92 4.66 15.00; F121 -6.58 2.61 15.23; O122 -3.45 3.90 14.70; H123 -4.74 1.02 15.73; F124 1.77 2.99 16.76; C125 2.21 3.85 15.84; F126 2.95 3.16 14.96; F127 3.01 4.74 16.44; C128 1.02 4.52 15.14; O129 0.40 3.74 14.33; C130 0.68 5.82 15.49; C131 -0.49 6.46 15.04; C132 -0.80 7.81 15.71; F133 0.25 8.65 15.59; F134 -1.04 7.65 17.02; F135 -1.86 8.40 15.16; O136 -1.33 6.03 14.21; H137 1.30 6.33 16.21", "the settled product": "Cu82 -1.49 5.02 12.13; Cu83 -1.44 2.48 12.05; Cu84 0.76 3.74 12.15; Cu98 -3.66 1.22 12.06; Cu100 -1.46 7.58 12.19; Cu103 -1.46 -0.01 12.19; Cu104 0.79 6.33 12.15; Cu109 -2.31 1.42 13.99; F110 -2.34 0.03 18.37; C111 -1.85 1.26 18.16; F112 -0.52 1.19 18.18; F113 -2.24 2.03 19.19; C114 -2.32 1.80 16.80; O115 -2.04 1.03 15.85; C116 -2.98 3.04 16.77; C117 -3.42 3.65 15.60; C118 -4.23 4.95 15.72; F119 -3.69 5.92 14.96; F120 -5.48 4.75 15.28; F121 -4.31 5.42 16.97; O122 -3.25 3.25 14.41; H123 -3.18 3.53 17.71; F124 2.03 3.98 15.31; C125 0.74 3.96 15.67; F126 0.68 3.98 17.01; F127 0.23 2.79 15.25; C128 0.00 5.12 15.01; O129 -0.03 5.05 13.73; C130 -0.53 6.11 15.82; C131 -1.19 7.27 15.34; C132 -1.71 8.28 16.38; F133 -1.77 7.77 17.62; F134 -2.93 8.70 16.05; F135 -0.90 9.35 16.41; O136 -1.38 7.62 14.16; H137 -0.44 6.00 16.88"}}], "other_sorts_that_were_searched": [{"sort": "scission of one of its C–H bonds", "equation": "Cu(hfac)₂ → C₁₀HCuF₁₂O₄* + H*, by C–H scission", "outcome": "The potential ranked it behind those above, so DFT didn't follow it."}], "rates": {"about": "Rates are by transition-state theory, from each named method's energies on r²SCAN+rVV10's structures, with a value for each temperature. The spread is the range of the methods' logarithms. rev-vdW-DF2 and optB88-vdW are close kin, so their agreement shows little. Gases are ideal, with their translation, rigid rotation, symmetry number and spin. Calculated vibrations are r²SCAN+rVV10's harmonic ones, of the whole molecule and of the surface's light atoms that it engages. A small imaginary one counts as real, and any under 50 cm⁻¹ is raised to that. Every site is taken to cover 0.2 nm², to match the calculated one, to ignore its neighbours and to trap each molecule that strikes it while it's empty. Desorption follows from that by detailed balance. “At once” marks a constant over kT/h, about 10¹³ s⁻¹, where this theory fails and no spread is given. A reaction's rate is how fast an unreacted site is converted for good, if that were its only reaction. A product can fall back until its by-product leaves, or until a further step uses it up, which is assumed to take a second. Only the time that a site spends unreacted is counted, so a rate can exceed that step's. The rate includes the wait for a molecule, so it can't exceed the collisions, and methods that all reach that limit may still differ on the barrier. Tunnelling, other conformers and a weakly bound molecule's free gliding are left out, so the spread isn't the whole error. These are single steps on an ideal face, and not rates of growth.", "celsius": [150, 250, 350, 450], "gas_pressure_Pa": 10, "log10_collisions_with_a_site_per_second": [4.1, 4.0, 4.0, 4.0], "the_whole_molecule": {"vibrations": "calculated", "entropy_of_adsorption_J_per_mol_K_at_250_C_and_1_bar": -168, "desorption": {"log10_prefactor_per_second_at_250_C": 16.6, "arrhenius_activation_energy_eV_at_250_C": {"r²SCAN+rVV10": 1.87, "rev-vdW-DF2": 1.31, "optB88-vdW": 1.75}, "log10_rate_constant_per_second": {"r²SCAN+rVV10": [-5.7, -1.5, 1.4, 3.5], "rev-vdW-DF2": [0.9, 3.9, 5.9, 7.4], "optB88-vdW": [-4.3, -0.3, 2.4, 4.3], "spread": [6.6, 5.4, 4.5, 3.9]}}, "log10_share_of_sites_taken_if_it_did_not_react": {"r²SCAN+rVV10": [0.0, 0.0, 0.0, -0.1], "rev-vdW-DF2": [0.0, -0.3, -2.0, -3.4], "optB88-vdW": [0.0, 0.0, 0.0, -0.5], "spread": [0.0, 0.3, 2.0, 3.3]}}, "reactions": [{"equation": "Cu(hfac)₂ → Cu(hfac)* + hfac*", "note": "By r²SCAN+rVV10 at 150 °C its product mostly falls back, so its rate rests on the assumed further step, and would be higher if that is quicker, as when its parts move apart on the metal or one of them desorbs.", "vibrations": "calculated", "over_its_transition_state_from_the_bound_molecule": {"log10_prefactor_per_second_at_250_C": 11.8, "arrhenius_activation_energy_eV_at_250_C": {"r²SCAN+rVV10": 0.06, "rev-vdW-DF2": 0.03, "optB88-vdW": 0.05}, "log10_rate_constant_per_second": {"r²SCAN+rVV10": [11.0, 11.2, 11.3, 11.4], "rev-vdW-DF2": [11.4, 11.5, 11.6, 11.6], "optB88-vdW": [11.2, 11.3, 11.4, 11.5], "spread": [0.4, 0.3, 0.3, 0.2]}}, "log10_reverse_rate_constant_per_second": {"r²SCAN+rVV10": [9.0, 9.8, 10.3, 10.6], "rev-vdW-DF2": [9.1, 9.8, 10.3, 10.6], "optB88-vdW": [9.8, 10.4, 10.8, 11.1], "spread": [0.8, 0.5, 0.5]}, "log10_rate_of_first_reaching_its_product_per_site_per_second": {"r²SCAN+rVV10": [4.1, 4.0, 4.0, 4.0], "rev-vdW-DF2": [4.1, 4.0, 4.0, 4.0], "optB88-vdW": [4.1, 4.0, 4.0, 4.0], "spread": [0.0, 0.0, 0.0, 0.0]}, "log10_rate_per_site_per_second": {"rev-vdW-DF2": [2.4, 1.5, -0.7, -2.4], "optB88-vdW": [-0.1]}}]}, "notes_on_the_results": {"doubts": ["The bound molecule has a bond far longer than in the gas (Cu–O, by 26%), so it's only loosely called whole.", "The lowest pose, at -2.16 eV in r²SCAN+rVV10, has one of the molecule's own bonds open. It isn't taken as the bound molecule, as a reaction's path opens such a bond on its way. That can be easy, and a molecule that settles in that pose is held more firmly, and may face higher barriers, than is given."]}, "run_times": ["placing of the adsorbate's starts, by geometry alone: 6 s on 4 vCPUs (Intel Xeon).", "relaxations with a learned potential, and not DFT, 2 runs (137 atoms): 3 to 64 s each on one shared H100.", "anneals by molecular dynamics, and relaxations with a learned potential, and not DFT, 3 runs (137 atoms): 42 to 76 s each on one shared H100.", "search for poses with the learned potential PET-MAD-S 1.6.0 and D3 (137 atoms): 1,797 s on 16 vCPUs (Intel Xeon).", "r²SCAN+rVV10 relaxation, with the learned potential PET-MAD choosing the steps, 3 runs (108 to 137 atoms): 92 to 832 s each on 32 vCPUs (AMD EPYC, Intel Xeon).", "r²SCAN+rVV10 single point, with a search for lower electronic states, 3 runs (108 to 137 atoms): 719 to 1,401 s each on 32 vCPUs (AMD EPYC, Intel Xeon).", "r²SCAN+rVV10 relaxation of a molecule in the DFT code, with the learned potential PET-MAD choosing the steps (29 atoms): 97 s on 16 vCPUs (AMD EPYC).", "r²SCAN+rVV10 single point of a molecule in the DFT code, with a search for lower electronic states (29 atoms): 57 s on 16 vCPUs (AMD EPYC).", "r²SCAN+rVV10 relaxation, with the learned potential PET-MAD choosing the steps, 6 runs (137 atoms): 1,221 to 2,359 s each on 60 vCPUs (Intel Xeon).", "r²SCAN+rVV10 single point, with a search for lower electronic states, 11 runs (137 atoms): 674 to 1,494 s each on 60 vCPUs (AMD EPYC, Intel Xeon).", "search for the step's paths with the learned potential PET-MAD and D3(BJ), 2 runs (137 atoms): 7,432 to 8,370 s each on 16 vCPUs (AMD EPYC).", "a run of the DFT code that needed more memory (137 atoms): 1,469 s on 60 vCPUs (Intel Xeon).", "r²SCAN+rVV10 search for saddles and their ends in the DFT code, with the learned potential PET-MAD choosing the steps (137 atoms): 10,449 s on 32 vCPUs (AMD EPYC).", "r²SCAN+rVV10 search for saddles and their ends in the DFT code, with the learned potential PET-MAD choosing the steps, 5 runs (137 atoms): 1,234 to 3,400 s each on one H200.", "rev-vdW-DF2 single point, with a search for lower electronic states, 4 runs (108 to 137 atoms): 511 to 810 s each on 32 vCPUs (AMD EPYC).", "optB88-vdW single point, with a search for lower electronic states, 4 runs (108 to 137 atoms): 500 to 967 s each on 32 vCPUs (AMD EPYC, Intel Xeon).", "RPBE single point, with a search for lower electronic states, 4 runs (108 to 137 atoms): 477 to 755 s each on 32 vCPUs (AMD EPYC).", "rev-vdW-DF2 single point of a molecule in the DFT code, with a search for lower electronic states (29 atoms): 85 s on 16 vCPUs (AMD EPYC).", "optB88-vdW single point of a molecule in the DFT code, with a search for lower electronic states (29 atoms): 84 s on 16 vCPUs (AMD EPYC).", "RPBE single point of a molecule in the DFT code, with a search for lower electronic states (29 atoms): 47 s on 16 vCPUs (AMD EPYC).", "rev-vdW-DF2 single points on 3 structures in the DFT code, with a search for lower electronic states (137 atoms): 2,012 s on 32 vCPUs (AMD EPYC).", "optB88-vdW single points on 3 structures in the DFT code, with a search for lower electronic states (137 atoms): 2,088 s on 32 vCPUs (AMD EPYC).", "RPBE single points on 3 structures in the DFT code, with a search for lower electronic states (137 atoms): 1,998 s on 32 vCPUs (AMD EPYC).", "rev-vdW-DF2 single points on 5 structures in the DFT code, with a search for lower electronic states (137 atoms): 5,252 s on 32 vCPUs (Intel Xeon).", "optB88-vdW single points on 5 structures in the DFT code, with a search for lower electronic states (137 atoms): 3,798 s on 32 vCPUs (AMD EPYC).", "RPBE single points on 5 structures in the DFT code, with a search for lower electronic states (137 atoms): 3,789 s on 32 vCPUs (AMD EPYC).", "r²SCAN+rVV10 force constants by finite differences in the DFT code, 9 runs (137 atoms): 3,475 to 9,164 s each on 32 vCPUs (AMD EPYC, Intel Xeon).", "r²SCAN+rVV10 force constants by finite differences in the DFT code (29 atoms): 3,607 s on 16 vCPUs (AMD EPYC)."]}